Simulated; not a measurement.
{"formula": "MgAl2Se4", "space_group": "R-3m", "property": "point defect", "of": {"defect": "Be on Al's site"}, "method": {"name": "r²SCAN+rVV10 supercell at one k-point, searched from several starting structures in PBEsol, corrected for its size, and set against HSE06's band edges", "program": "VASP 6.6.1, with our DFT code for the band edges and the permittivity, and pydefect 0.10.1 for the correction", "known_error": "Twenty-four acceptors' levels were 0.26 eV from measured ones on average, and mostly too deep, and localised holes were up to 0.8 eV too deep; formation energies were 0.5 eV off for Schottky and Frenkel pairs, nearly all in halides, and a like calculation of neutral oxygen vacancies was 0.8 eV off."}, "notes": ["Charges from +1 to −1 were calculated, in a supercell of 49 atoms whose images lie 10.3 Å apart. There, at one mean-value k-point, away from Γ, VASP relaxed eight defect structures with PBEsol, and then, with r²SCAN+rVV10, the best at each charge that the defect held. A relaxation stops, often at its first step in the second functional, once it is predicted to gain under 4 meV more in the first or 8 meV in the second, and that gain is counted. One that runs out of steps may have up to 50 meV left. The size correction (after Kumagai and Oba) uses a static permittivity of 6.4 to 9.0 by axis.", "Only the nearest neighbours are listed, so longer bonds may be left out.", "The remaining notes are on the crystal's structure and ground state.", "The gap in r²SCAN+rVV10 is typically 20 to 30% too narrow, by our tests."], "caution": "Some of these results are doubtful; see the notes after them.", "structure": {"cell": {"a": 3.875, "c": 38.693}, "sites": [["Mg", "3a", 0, 0, 0], ["Al", "6c", 0, 0, 0.2372], ["Se", "6c", 0, 0, 0.1234], ["Se", "6c", 0, 0, 0.2962]], "relaxed_in": "r²SCAN+rVV10", "starting_structure": "a calculated one from the Materials Project"}, "values": {"host_band_gap_eV": 2.08, "stable_charges": [0, -1], "further_charges_may_be_stable": true, "transition_levels": [{"charges": "0/-1", "above_valence_band_eV": 0.61, "below_conduction_band_eV": 1.47, "kind": "hole localised at the defect"}], "formation_energy_with_fermi_level_at_valence_band_top_eV": {"0": 0.51, "-1": 1.12}, "formation_energy_with_fermi_level_in_mid_gap_eV": 0.08, "growth_for_these_energies": {"favours_the_defect": "most", "chemical_potentials_from_elements_at_0_K_eV": {"Be": -1.88, "Al": -2.39}, "in_equilibrium_with": ["solid Al₂Se₃ (structure by analogy)", "solid MgSe from the Materials Project", "solid MgSe₂ from the Materials Project", "solid BeAl₂Se₄ (structure by analogy)"]}, "unpaired_electrons": {"0": 1, "-1": 0}}, "ground_state": {"method": "r²SCAN+rVV10", "program": "our DFT code", "energy_above_hull_meV_per_atom": 23, "magnetic_order": "none"}, "notes_on_the_results": {"notes": ["Aligned by the mean electrostatic potential, HSE06's valence-band top lies 0.32 eV below r²SCAN+rVV10's, and its conduction-band bottom 0.03 eV above r²SCAN+rVV10's, whose gap is 1.73 eV with the supercell's settings. Unless it is said below, a deep level stays put while those edges move, so its depth changes by that edge's shift.", "At the level (0/−1) the hole is localised on a single Se (one with 1 Be and 3 Mg neighbours). Its energy is taken from the orbital that it empties, in the distorted cell with that orbital filled, since r²SCAN would spread it out, and moves with the valence-band top from r²SCAN to HSE06. In our tests holes that spread this far over their neighbours came out 0.2 to 0.3 eV too deep in a cell of the usual size. It isn't known whether the defect can turn positive, since no starting structure put a second hole into the first one's distortion.", "At a charge of −1, it has 4 Se at 2.12 to 2.36 Å, where Al had 4 Se at 2.29 to 2.47 Å. At a charge of 0 the defect has the localised hole. 44% of its orbital is on one Se, with 37% in all on four more Se nearby. The first Se's bond to Be, of 2.12 Å, lengthens by 0.07 Å, and its 3 bonds to Mg, of 2.62 Å, lengthen by between 0.07 and 0.22 Å.", "These energies put the crystal 3 meV per atom above its competing phases of other formulas, which is within the functional's error, so it is taken as level with them, which narrows the chemical potentials' range or fixes them.", "The following capture's numbers are only for information, and aren't settled, since the carrier is loosely trapped, and in GaN such a one's emission came out 0.8 eV too low. At a charge of 0 the defect can capture an electron from the conduction-band bottom, which frees 1.47 eV. The atoms then move, by 2.4 amu^½ Å in mass-weighted distance, and give 0.44 eV to phonons, so the emission peaks at 1.03 eV. Of that relaxation, 0.17 eV is the correction for the cell's size, mostly for the ions' polarisation beyond it. The motion and its forces are only those within the cell. By the forces that set off that motion, the phonons' mean energy is 38 meV, and so the Huang–Rhys factor is 12. That makes the band 0.30 eV wide at half its height in the cold, and 0.38 eV at 300 K. The two states' parabolas cross 0.60 eV up, which is the classical barrier to capture without light. Any error in HSE06's gap passes into these energies.", "With the Fermi level less than 0.96 eV below the conduction-band bottom its energy is below zero, so it would form until it had pushed the Fermi level back.", "The remaining notes are on the crystal's structure and ground state.", "The crystal lies 23 meV per atom above another structure of this formula, one built by analogy with a form of ZnAl₂Se₄, in space group I-4."]}, "run_times": {"this_property": ["Our DFT code, r²SCAN single point, 2 runs (7 atoms): 10 s (256 k-points) and 11 s (64 k-points) on 4 vCPUs.", "Our DFT code, r²SCAN single point with band energies, 3 runs (7 atoms): from 6 s (128 k-points, bands at 4 k-points) to 9 s (64 k-points, bands at 59 k-points) on 4 vCPUs, summing to 23 s.", "Our DFT code, HSE06 single point with band energies (7 atoms, 64 k-points, bands at 2 k-points): 21 s on 16 vCPUs (AMD EPYC).", "Our DFT code, r²SCAN DFPT Γ-point phonons, permittivity and Born charges with their ground state (7 atoms, 98 k-points, 392-point k-mesh for the density and further k-points of its own for the field's response): 3.4 min on 4 vCPUs (Intel Xeon Platinum 8259CL).", "pydefect, finite-size charge corrections, 13 runs: 2 to 3 s each on 4 vCPUs (Intel Xeon), summing to 34 s.", "Its runs, timed or not, include those on the perfect crystal, and any on an element, but not those behind its hull of competing phases."]}}